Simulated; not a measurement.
{"formula": "CoCrSe2", "space_group": "Pmm2", "property": "magnetic ground state among collinear orders", "method": {"name": "r²SCAN+rVV10", "program": "dft", "known_error": "On metals of V to Ni other than oxides and halides in our tests, it told rightly whether a magnet has a net moment or is an antiferromagnet in 82 of 96, made strong magnets' net moments 14% too large on average, and gave moments to 13 of 22 that have no magnetic order. Its competing phases and elements may have used one too. Put on one zero, their energies agreed within 0.13 meV per atom in nine of ten, but about one magnetic run in fifty ended in another state."}, "notes": ["The moments are spins alone, and a site's is that within a sphere whose radius is about 0.4 of its atom's shortest bond.", "A label such as Se2 counts that element's sites, in the structure's order.", "Without a U, r²SCAN+rVV10 can turn an insulating sulfide or selenide with moments into a metal, as r²SCAN did GaV₄S₈ in our tests, though most such metals had no gap in HSE06 either.", "r²SCAN+rVV10 can give a metal moments that are too large, or that the real one lacks, and can choose the wrong order.", "r²SCAN puts the magnetic metals Cr, Fe and Co too low in energy beside many of their compounds, so this crystal's energy above the hull may be too high."], "caution": "Some of these results are doubtful; see the notes after them.", "structure": {"cell": {"a": 3.852, "b": 3.874, "c": 5.521}, "sites": [["Co", "1a", 0, 0, 0], ["Cr", "1d", 0.5, 0.5, 0.0043], ["Se", "1b", 0, 0.5, 0.7425], ["Se", "1c", 0.5, 0, 0.264]], "relaxed_in": "r²SCAN+rVV10", "starting_structure": "a calculated one from the Alexandria database"}, "values": {"magnetic_order": "antiferromagnetic", "kind_of_order_is_decided_in_this_method": true, "net_moment_μB_per_formula_unit": 0.0, "site_moments_μB": {"Co": [1.91, -1.91], "Cr": [2.93, -2.93], "Se2": [0.14, -0.14], "Se1": [0.15, -0.15]}, "list_of_orders": [{"order": "the ground state's order (spins opposed in all of the Co–Cr pairs at 2.73 Å, none of the Co–Co pairs at 3.86 Å and all at 5.56 Å)", "energy_meV_per_magnetic_atom": -4.7}, {"order": "spins opposed in all of the Co–Cr pairs at 2.73 Å, none of the Co–Co pairs at 3.86 Å and half at 5.56 Å", "energy_meV_per_magnetic_atom": -2.3}, {"order": "Co opposed to Cr (spins opposed in all of the Co–Cr pairs at 2.73 Å, none of the Co–Co pairs at 3.86 Å and none at 5.56 Å)", "energy_meV_per_magnetic_atom": 0}]}, "ground_state": {"method": "r²SCAN+rVV10", "program": "dft", "energy_above_hull_meV_per_atom": 179}, "notes_on_the_results": {"notes": ["By their coarse meshes of k-points, the list's energies can be several meV off.", "The crystal's structure is within 0.1 Å of space group P-4m2.", "The crystal's relaxation began in space group Pm with 4 atoms in the primitive cell, and ended within 0.03 Å of the higher symmetry of space group Pmm2.", "Spins are opposed in all of the Co–Cr pairs at 2.73 Å and in none of the Co–Co pairs at 3.85 Å.", "This is the lowest state found from 17 collinear starts. The list's distances and energies, per Co or Cr atom, are from rougher runs with fewer k-points, on the structure relaxed from parallel spins. With the two compared states relaxed and with the full k-points, this state lies 4.8 meV per Co or Cr atom below the state that parallel spins led to. Some spins of a parallel start turned over by themselves, so there is no relaxed parallel state to compare with. The list leaves out further states, from +148 up."]}}